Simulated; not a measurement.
{"formula": "Ga4SbAs3", "space_group": "P-43m", "property": "surface energy and band edges", "of": {"face": "(1 1 0)", "terminations": ["Ga2SbAs, with Ga2As2 at 2.04 Å beneath it as cut", "Ga2As2, with Ga2SbAs at 2.04 Å beneath it as cut"]}, "method": {"name": "r²SCAN+rVV10 on a slab, with HSE06 for the band edges that are marked so", "program": "dft", "known_error": "In our tests on ten faces, ionisation energies were on average 0.4 eV off in HSE06 and 0.8 in r²SCAN, and up to 1.1 and 1.7 too low (MgO), and seven faces' affinities 0.3 and 0.4 eV off on average, and up to 0.9 and 1.2; the surface energy is untested."}, "notes": ["The cut breaks 6.4 Ga–As (2.47 Å) and 2.1 Ga–Sb (2.58 Å) bonds per nm², for the two new faces together.", "The slab's two sides differ, so its energy and stress are their means, and any pair of numbers is in the order of the terminations.", "The slab is bare and stoichiometric. A learned potential (PET-OMat) chose its cut and starting positions, from which r²SCAN+rVV10 relaxed it, with its middle held. A reconstruction may have been missed.", "The remaining notes are on the crystal's structure and ground state.", "The ground state's two gaps alone don't show whether spin–orbit coupling has inverted the bands.", "With spin–orbit coupling a gap in r²SCAN+rVV10 is usually too narrow, unless the bands are inverted, so it needn't be nearer the real one than the gap without."], "caution": "Some of these results are doubtful; see the notes after them.", "values": {"mean_surface_energy_J_per_m2": 0.77, "ionisation_energy_eV": [4.97, 4.93], "electron_affinity_eV": [4.5, 4.46], "ionisation_energy_hse06_eV": [5.12, 5.06], "electron_affinity_hse06_eV": [4.28, 4.23], "mean_tensile_surface_stress_averaged_over_directions_N_per_m": 0.6, "outer_atoms_move_out_from_slab_middle_A": [{"Ga": -0.5, "Sb": 0.42, "As": 0.17}, {"Ga": -0.42, "As": 0.18}]}, "structure": {"cell": {"a": 5.764}, "sites": [["Ga", "4e", 0.2584, 0.2584, 0.2584], ["Sb", "1a", 0, 0, 0], ["As", "3c", 0, 0.5, 0.5]], "relaxed_in": "r²SCAN+rVV10", "starting_structure": "an ordered model of a disordered alloy, made by putting other elements into a structure from the Materials Project or the Crystallography Open Database and relaxing it with the learned potential PET-OMat", "slab": {"atoms": 40, "thickness_A": 20.4, "surface_cell": {"a": 5.76, "b": 8.15, "gamma": 90.0}}}, "ground_state": {"method": "r²SCAN+rVV10", "program": "dft", "energy_above_hull_meV_per_atom": 29, "magnetic_order": "none"}, "notes_on_the_results": {"notes": ["The values leave out spin–orbit coupling, which takes the crystal's gap from 0.46 to 0.32 eV, and can move both band edges. If it inverts the bands, the real face may have states that cross the gap.", "The remaining notes are on the crystal's structure and ground state.", "In r²SCAN+rVV10, a gap as narrow as this crystal's is often half the real one, or less."]}, "run_times": {"this_property": ["The learned potential PET-OMat, first guess at the structure, which DFT may not use (8 atoms): 10 s on 4 vCPUs (Intel Xeon).", "The learned potential PET-OMat, screening and relaxations of candidate slabs, 3 runs (at most 128 atoms): from 52 s (1 face) to 2.8 min (9 faces) on 16 vCPUs, summing to 4.7 min.", "r²SCAN+rVV10 single point, 21 runs: from 23 s (24 atoms, 20 k-points, cell with vacuum) to 7.7 min (96 atoms, 25 k-points, cell with vacuum) on 16 vCPUs, summing to 44 min.", "r²SCAN+rVV10 single point, 5 runs: from 17 s (8 atoms, 180 k-points) to 73 s (8 atoms, 1,300 k-points) on 4 vCPUs (AMD EPYC), summing to 2.7 min.", "r²SCAN+rVV10 relaxation in a fixed cell, 11 runs (cell with vacuum): from 25 s (24 atoms, 12 k-points, 4 steps) to 8.7 min (96 atoms, 12 k-points, 8 steps) on 16 vCPUs (AMD EPYC), summing to 25 min.", "r²SCAN+rVV10 single point with band energies, 5 runs (cell with vacuum): from 67 s (40 atoms, 20 k-points, bands at 22 k-points) to 9.8 min (96 atoms, 25 k-points, bands at 14 k-points) on 16 vCPUs (AMD EPYC), summing to 20 min.", "r²SCAN+rVV10 single point with band energies (8 atoms, 5×5×5 k-mesh, bands at 1 k-point): 8 s on 4 vCPUs (AMD EPYC).", "HSE06 single point with band energies (8 atoms, 5×5×5 k-mesh, bands at 1 k-point): 28 s on 16 vCPUs (AMD EPYC).", "HSE06 single point, 3 runs (6 k-points, cell with vacuum): from 5.0 min (24 atoms) to 61 min (48 atoms) on 16 vCPUs (AMD EPYC), summing to 2.1 h.", "HSE06 single point, 2 runs (64 atoms, 4 k-points, cell with vacuum): 2.0 to 2.5 h each on 32 vCPUs (Intel Xeon).", "Together these used 203 vCPU-hours.", "These runs were for 6 cuts of its faces together."]}}